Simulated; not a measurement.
{"formula": "Ru(NH3)2(NO)Cl3", "space_group": "P2_1/c", "property": "spin–orbit splittings at the band edges", "method": {"name": "r²SCAN with spin–orbit coupling", "program": "dft", "known_error": "In our tests on 11 semiconductors with no atom heavier than tellurium, r²SCAN's split-off energies were typically 5% under the measured ones (in Carrier and Wei, arXiv:cond-mat/0403409), while its gaps are usually too narrow, and its spin splittings have had only one test against measurement (Sakano et al., arXiv:1205.3005)."}, "notes": ["The bands, and so the gap, were made self-consistent with spin–orbit coupling, with no atom moved.", "The crystal has an inversion, which with time reversal keeps every level twofold, so no band's spins are split.", "Coordinates of k are in the reciprocal axes of the conventional cell.", "The remaining notes are on the crystal's structure and ground state.", "In a crystal of molecules, the gap in r²SCAN+rVV10 was typically 35 to 45% narrower than by G₀W₀ in our tests."], "structure": {"cell": {"a": 6.633, "b": 11.157, "c": 11.005, "beta": 119.87}, "sites": [["Ru", "4e", 0.1896, 0.2417, 0.3435], ["O", "4e", 0.4653, 0.5774, 0.5938], ["N", "4e", 0.0369, 0.6937, 0.8587], ["N", "4e", 0.332, 0.1129, 0.2676], ["N", "4e", 0.3997, 0.1517, 0.8778], ["H", "4e", 0.003, 0.1074, 0.6301], ["H", "4e", 0.0349, 0.7449, 0.9354], ["H", "4e", 0.2013, 0.6931, 0.8723], ["H", "4e", 0.2064, 0.0545, 0.201], ["H", "4e", 0.4568, 0.0631, 0.3474], ["H", "4e", 0.4031, 0.1519, 0.2137], ["Cl", "4e", -0.001, 0.1243, 0.9214], ["Cl", "4e", 0.1072, 0.6013, 0.2029], ["Cl", "4e", 0.4136, 0.1548, 0.574]], "relaxed_in": "r²SCAN+rVV10", "starting_structure": "a calculated one from the Materials Project"}, "values": {"r²SCAN_gap_without_the_coupling_eV": 2.27, "r²SCAN_gap_with_the_coupling_eV": 2.26, "valence_top_at": "near k = (0, 0.25, 0)", "conduction_bottom_at": "Γ", "valence_spin_splitting_meV": 0, "valence_spin_splitting_coefficient_α_eV_Å": 0, "conduction_spin_splitting_meV": 0, "conduction_spin_splitting_coefficient_α_eV_Å": 0}, "ground_state": {"method": "r²SCAN+rVV10", "program": "dft", "energy_above_hull_meV_per_atom": 63, "magnetic_order": "none"}, "notes_on_the_results": {"notes": ["Without the coupling, neither edge is a threefold level that lies clear of the other bands, so no split-off energy is given."]}, "run_times": {"this_property": ["r²SCAN single point, 2 runs (56 atoms): 9 s (60 k-points) and 10 s (12 k-points) on 16 vCPUs.", "r²SCAN single point with band energies, 2 runs (56 atoms, 12 k-points): 8 s (bands at 15 k-points) and 52 s (bands at 64 k-points) on 16 vCPUs.", "r²SCAN+SOC single point with band energies (56 atoms, 12 k-points, with a search for the band edges over many further k-points): 71 s on 16 vCPUs (Intel Xeon).", "Together these used 40 vCPU-minutes."]}}